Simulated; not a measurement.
{"formula": "Ru2TiSi", "space_group": "Fm-3m", "property": "infrared spectrum", "method": {"name": "r²SCAN, from the harmonic vibrations at Γ and the Born charges", "program": "dft", "known_error": "In our tests of r²SCAN on 200 measured infrared and Raman lines of 41 crystals, half of the frequencies were within 1.6% and nine in ten within 7%, soft ones worst, but no intensity was compared with a measurement."}, "notes": ["By symmetry, the optical modes are T2g, seen in Raman spectra alone; and 2T1u, seen in infrared spectra alone.", "The lines are at their harmonic, transverse frequencies. Stability away from Γ wasn't calculated. Intensities are areas, averaged over directions and for a mole of the formula as it's written. A relative one has the largest as 100, and is null where symmetry forbids the line. Only the main shares of the kinetic energy are given. A line with no motion named may still stretch bonds.", "The remaining notes are on the crystal's structure and ground state.", "In an intermetallic compound, boride, carbide or silicide of a transition metal, the gap in r²SCAN can be too wide as well as too narrow."], "caution": "Some of these results are doubtful; see the notes after them.", "structure": {"cell": {"a": 5.96}, "sites": [["Ru", "8c", 0.25, 0.25, 0.25], ["Ti", "4a", 0, 0, 0], ["Si", "4b", 0.5, 0.5, 0.5]], "relaxed_in": "r²SCAN", "starting_structure": "a calculated one from the Materials Cloud three-dimensional crystals database, as copied in the data set Massive Atomic Diversity"}, "values": {"infrared_active_lines": 2, "strongest_line_cm-1": null}, "ground_state": {"method": "r²SCAN", "program": "dft", "energy_above_hull_meV_per_atom": 0, "magnetic_order": "none"}, "notes_on_the_results": {"notes": ["In r²SCAN the gap is only 0.11 eV, under the 0.3 eV that we ask of an infrared spectrum. So the spectrum's numbers are only as calculated, and none but the number of lines counts as a value.", "The Born charges, as means over directions and each element's atoms, are −5.38 for Ru, 6.11 for Ti and 4.65 for Si. A flat surface's strongest phonon polariton, at which the permittivity is −1, lies at 380 cm⁻¹."]}, "run_times": {"this_property": ["r²SCAN DFPT Γ-point phonons, permittivity and Born charges with their ground state (4 atoms, 9×9×9 k-mesh, 14×14×14 k-mesh for the density and further k-points of its own for the field's response): 43 s on 4 vCPUs (Intel Xeon 6975P-C)."]}}